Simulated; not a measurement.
{"formula": "Zn2In2S5", "space_group": "R3m", "property": "an insulator's gap by self-consistent GW, with excitons in the screening", "method": {"name": "QSGW with the vertex, starting from the crystal as relaxed in r²SCAN+rVV10", "program": "VASP 6.6.1; our DFT code", "as_run": ["QSGW with the vertex, by VASP on top of our DFT code's G₀W₀, on the structure that r²SCAN+rVV10 relaxed in our DFT code, without spin–orbit coupling or phonons. Starting from HSE06, the levels and orbitals are iterated in both G and the screening, first plainly and then with the attraction between electrons and holes in the screening."], "by_quantity": ["band gap, least direct gap: QSGW with the vertex"], "in_general": "Quasiparticle self-consistent GW, with a vertex that adds the attraction between electrons and holes to its screening, and so removes most of plain QSGW's excess. A like method missed measured gaps by 0.3 eV on average over 101 crystals (Großmann and colleagues, 2025). Spin–orbit coupling and phonons, which both narrow gaps, are left out. Our DFT code calculates the first step and VASP the further cycles. Our own scripts extrapolate the first step in plane waves and k-points, add the cycles' change, corrected for their coarse mesh, and interpolate onto denser bands."}, "notes": ["QSGW with the vertex, by VASP on top of our DFT code's G₀W₀, on the structure that r²SCAN+rVV10 relaxed in our DFT code, without spin–orbit coupling or phonons. Starting from HSE06, the levels and orbitals are iterated in both G and the screening, first plainly and then with the attraction between electrons and holes in the screening.", "The attraction between electrons and holes makes the electrons screen more strongly, and that is what narrows the gap."], "structure": {"cell": {"a": 3.864, "c": 45.492}, "sites": [["Zn", "3a", 0, 0, 0], ["Zn", "3a", 0, 0, 0.1691], ["In", "3a", 0, 0, 0.407], ["In", "3a", 0, 0, 0.585], ["S", "3a", 0, 0, 0.0961], ["S", "3a", 0, 0, 0.2233], ["S", "3a", 0, 0, 0.3522], ["S", "3a", 0, 0, 0.4886], ["S", "3a", 0, 0, 0.951]], "relaxed_in": "r²SCAN+rVV10", "starting_structure": "a calculated one from the Materials Project"}, "values": {"band_gap_by_QSGW_with_the_vertex_in_eV": 1.33, "least_direct_gap_by_QSGW_with_the_vertex_in_eV": 1.33}, "notes_on_the_results": {"notes": ["Band gap by QSGW with the vertex: 1.33 eV, direct, at Γ.", "Between the two edge states HSE06 gives a gap of 0.86 eV, one step of GW from it gives 1.27, QSGW gives 1.47 and QSGW with the vertex gives 1.33.", "Spin–orbit coupling changes r²SCAN's gap by under 0.02 eV, which isn't included."], "on_the_method": {"caveats": ["The vertex's step is from 16 k-points, with 40 filled bands and 15 empty ones. The numerical error is about ±0.23 eV, its largest part from the wide broadening with which the cycles were run."], "uncertainty_of_the_calculation": {"band gap": "0.23 eV"}}}, "run_times": {"this_calculation": ["Our DFT code, G₀W₀@HSE06 quasiparticle energies with their ground state, 2 runs (9 atoms, 485 bands, 100 eV screening cutoff): 9 s (4 k-points) and 40 s (25 k-points) on 4 vCPUs (AMD EPYC).", "Our DFT code, G₀W₀@HSE06 quasiparticle energies with their ground state, 4 runs (9 atoms): from 13 s (4 k-points, 535 bands, 105 eV screening cutoff) to 30 s (64 k-points, 485 bands, 100 eV screening cutoff) on 16 vCPUs, summing to 83 s.", "Our DFT code, r²SCAN+rVV10 single point with band energies (9 atoms, 128 k-points, bands at 8 k-points): 7 s on 4 vCPUs (AMD EPYC).", "Our DFT code, r²SCAN single point, 2 runs (9 atoms): 4 s (64 k-points) and 8 s (200 k-points) on 4 vCPUs (AMD EPYC).", "Our DFT code, r²SCAN single point with band energies, 3 runs (9 atoms, 128 k-points): from 6 s (bands at 1 k-point) to 14 s (bands at 88 k-points) on 4 vCPUs (AMD EPYC), summing to 27 s.", "Our DFT code, r²SCAN+SOC single point with band energies (9 atoms, 100 k-points, with a search for the band edges over many further k-points): 58 s on 16 vCPUs (Intel Xeon)."]}}